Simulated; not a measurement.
{"material": "amorphous Ge₁₇Te₆₄Se₁₉", "nominal_atomic_percent": {"Ge": 17.0, "Se": 19.0, "Te": 64.0}, "how_its_cells_were_made": "A learned potential (a NEP) cooled 6 melts of about 100 atoms (starting temperature 1200 K) at 0.7 K/ps, under 0.3 GPa, and another, PET-MAD, annealed them. VASP, in r²SCAN+rVV10 without spin, then relaxed each glass's atoms and volume at 0 K. The melts were cooled under a load, which was chosen to bring six trial glasses near their measured densities. So fast a quench leaves more disorder than a real glass has, and the composition may really crystallise or unmix.", "cells": 6, "density": {"method": "The volume that VASP's r²SCAN+rVV10 gave after the learned potential's quench.", "known_error": "It was about 4% under the measured density in 32 chalcogenide glasses and films.", "g_per_cm3": 5.23}, "thermal_conductivity": {"method": "Calculated by the harmonic theory of Allen and Feldman, in r²SCAN+rVV10 without spin, by our plane-wave PAW DFT code. That relaxed each cell's atoms again at its volume, to 0.003 eV/Å, and found its force constants by perturbation theory, at 300 eV and Γ. They were interpolated to 4×4×4 wavevectors. The long-ranged forces of the Born charges are left out in every cell, where the filled and empty levels at that k-point, which may be a defect's, lie within 0.5 eV, and the levels there are smeared by 0.05 eV. A mode's diffusivity sums its couplings to the others by the heat flux, and we gave that sum's delta function a Gaussian's standard deviation of 0.28 meV, which is four spacings of the lower half of the modes. The modes have Bose–Einstein statistics, and the structure is frozen at every temperature. Anharmonicity, the long free paths of sound waves, any electrons' heat and a film's interfaces are left out.", "known_error": "It usually reads low, and it failed its check on changes. For about 35 chalcogenide glasses and films at room temperature, it gave a median of about 0.75 of the measured value, and 0.6 to 1.15 for eight in ten. Most bulk selenides read about 0.7, as did Ge₂Sb₂Te₅, the best-measured film, while one laboratory's films and two Te-rich glasses mostly read high. It followed the changes among bulk Ge–Ga–Se glasses, but among like tellurides it did worse than assuming none. Other temperatures are unchecked, and many such glasses soften or crystallise below 600 K.", "numerical_tests": "In tests on about ten chalcogenide cells, another k-point moved the value at 300 K by up to 4%, and the recommended 500 eV by about 1% at most. Leaving out the Born charges' forces lowered it by 2 to 6%. VASP's force constants, with our own sum, gave 7% more in one cell. Twice the atoms moved GeSe₂'s by −1 ± 3%.", "cautions": ["Some of these results are doubtful; see the notes after them."], "at_300_k_w_per_m_k": 0.123, "its_standard_error_over_the_cells": 0.002, "by_cell_at_300_k_w_per_m_k": {"1": 0.116, "2": 0.121, "3": 0.12, "4": 0.128, "5": 0.128, "6": 0.127}, "thermal_diffusivity_at_300_k_mm2_per_s": 0.107, "by_temperature_w_per_m_k": {"100 K": 0.117, "150 K": 0.121, "200 K": 0.122, "250 K": 0.123, "300 K": 0.123, "400 K": 0.124, "500 K": 0.124, "600 K": 0.124}, "notes_on_the_results": {"cautions": ["In cells 3 and 4, some interpolated modes away from Γ are imaginary, and are left out."]}}, "minimum_thermal_conductivity": {"method": "Cahill and Pohl's formula, for comparison, with the speeds of sound from Voigt's averages of VASP's r²SCAN+rVV10 elastic constants. For those a learned potential proposed how the ions follow a strain.", "known_error": "It reads high. For about 35 chalcogenides, the value at 300 K was a median 1.3 times the measured one, and 1.1 to 2.1 for eight in ten. Such cells' Young's moduli average about 14% under the measured ones, so the speeds are probably a little low.", "longitudinal_and_transverse_speeds_km_per_s": [2.2, 1.2], "at_300_k_w_per_m_k": 0.24, "at_high_temperature_w_per_m_k": 0.24}, "thermodynamics": {"method": "Our harmonic sums over the same r²SCAN+rVV10 modes of our DFT code, at constant volume.", "known_error": "They weren't checked against measurements. They leave out anharmonicity, expansion, the glass transition and the configurational entropy.", "heat_capacity_j_per_g_k": {"100 K": 0.18, "150 K": 0.203, "200 K": 0.213, "250 K": 0.218, "300 K": 0.221, "400 K": 0.224, "500 K": 0.226, "600 K": 0.227}, "vibrational_entropy_at_300_k_j_per_k_and_mole_of_atoms": 47.5, "zero_point_energy_mev_per_atom": 20.6}, "vibrations": {"method": "Our sums over the same harmonic r²SCAN+rVV10 modes and Allen–Feldman diffusivities of our DFT code, with the cells pooled. A participation ratio is 1 where all atoms share a mode's energy equally.", "known_error": "They weren't checked against measurements. In four cells of various glasses, VASP's wavenumbers agreed within about 5 cm⁻¹ (root mean square). So small a cell describes the lowest band poorly, and overstates a localised mode's participation ratio.", "columns": ["per cent of the modes", "their mean diffusivity in mm²/s", "per cent of the conductivity at 300 K", "their mean participation ratio at Γ"], "by_wavenumber_per_cm": {"0 to 20": [3.8, 0.425, 15.5, 0.35], "20 to 40": [12.5, 0.242, 29.2, 0.45], "40 to 60": [14.9, 0.17, 24.6, 0.44], "60 to 80": [15.0, 0.12, 17.4, 0.43], "80 to 100": [10.9, 0.07, 7.2, 0.33], "100 to 120": [5.2, 0.033, 1.6, 0.17], "120 to 140": [5.1, 0.023, 1.1, 0.13], "140 to 160": [7.3, 0.021, 1.4, 0.14], "160 to 180": [7.3, 0.014, 1.0, 0.1], "180 to 200": [2.7, 0.005, 0.1, 0.05], "200 to 220": [3.6, 0.006, 0.2, 0.05], "220 to 240": [3.8, 0.005, 0.2, 0.05], "240 to 260": [2.9, 0.006, 0.2, 0.07], "260 to 280": [2.7, 0.006, 0.1, 0.07], "280 to 300": [2.1, 0.005, 0.1, 0.06], "300 to 320": [0.4, 0.0, 0.0, 0.04]}}, "run_times": ["r²SCAN+rVV10 relaxation, perturbation theory and Allen–Feldman sums in our DFT code, 6 runs (100 atoms): 2,807 to 3,336 s each on 16 vCPUs (AMD EPYC)."]}